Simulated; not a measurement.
{"formula": "BaHgS2", "space_group": "Pmc2_1", "property": "refractive index and optical absorption", "method": {"name": "r²SCAN+rVV10 by independent particles, moved to HSE06's gap, without excitons, local fields, phonons or spin–orbit coupling", "program": "dft", "known_error": "In our tests on 54 crystals with direct gaps over 1.2 eV, it missed the refractive index measured below the gap by 3% on average, while Abbe numbers were about a quarter too high, and absorption near the edge was often only half the measured."}, "notes": ["If p, d or f levels of Hg form a band edge, spin–orbit coupling mixes them, which can shrink the spread between polarisations.", "The onsets share the error of HSE06's gap. In our tests on 150 semiconductors to which it gave 1 to 4 eV, HSE06 missed the measured gap by 0.3 eV on average, and was up to about 1 eV too narrow in ionic ones.", "Coordinates of k are in the reciprocal axes of the conventional cell.", "The remaining notes are on the crystal's structure and ground state.", "The gap in r²SCAN+rVV10 is typically 20 to 30% too narrow, by our tests."], "caution": "Some of these results are doubtful; see the notes after them.", "structure": {"cell": {"a": 4.218, "b": 14.363, "c": 7.337}, "sites": [["Ba", "2a", 0, 0.1015, 0], ["Ba", "2a", 0, 0.3911, 0.3221], ["Hg", "2b", 0.5, 0.142, 0.5035], ["Hg", "2b", 0.5, 0.3523, 0.8395], ["S", "2a", 0, 0.2234, 0.6155], ["S", "2b", 0.5, 0.0159, 0.2745], ["S", "2b", 0.5, 0.262, 0.1067], ["S", "2b", 0.5, 0.4688, 0.6142]], "relaxed_in": "r²SCAN+rVV10", "starting_structure": "a measured one from the Crystallography Open Database"}, "values": {"refractive_index_at_long_wavelengths": 2.47, "electronic_permittivity": 6.11, "refractive_index_at_589_nm": 2.88, "refractive_index_at_589_nm_by_polarisation": {"along a": 2.98, "along b": 2.79, "along c": 2.86}, "birefringence_at_long_wavelengths": 0.083, "birefringence_at_589_nm": 0.188, "abbe_number": null, "onset_of_direct_absorption_at_1_per_μm_eV": 2.05, "onset_above_band_gap_eV": 0.08, "onset_of_direct_absorption_at_10_per_μm_eV": 2.88, "direct_absorption_at_589_nm_per_μm": 2.5, "efficiency_of_an_ideal_solar_cell_0.5_μm_thick_by_direct_absorption_percent": 20.5}, "ground_state": {"method": "r²SCAN+rVV10", "program": "dft", "energy_above_hull_meV_per_atom": 0, "magnetic_order": "none"}, "notes_on_the_results": {"notes": ["Every transition is moved up by 0.54 eV, which makes the least direct gap 2.04 eV, as in HSE06. The band gap in HSE06 is 1.97 eV, and without phonons nothing is absorbed between the two.", "The transition across r²SCAN+rVV10's least direct gap, at the zone-boundary point k = (0, 0.5, 0), is allowed: its Kane energy 2|p|²/m is 1.94 eV, as a mean over polarisations (4.4 along a, 0.00 along b and 1.4 along c). That is summed over the 2 transitions within about 0.03 eV of the lowest.", "Some polarisation reaches 1 per μm at 2.04 eV, and at 2.25 eV all of them do, a spread of 0.22 eV. By axis, it is first reached at 2.04 eV along a, 2.25 eV along b and 2.07 eV along c.", "Up to 9 eV, the mean ε₂, smoothed, has peaks of 6.6 at 5.0 eV and 7.1 at 7.2 eV.", "Light of 589 nm lies above the direct gap, so the index there is the real part of a complex one, which we haven't tested and which can change fast with the wavelength. The mean index rises by 0.0624 from 656 to 486 nm, for an Abbe number of 30.1, which doesn't count, since the crystal absorbs at or near those wavelengths.", "Sunlight (AM1.5G) offers 15.2 mA/cm² above the band gap of 1.97 eV, of which a film 500 nm thick on a mirror, with no reflection at its front, absorbs 13.3 by direct transitions. With only the radiative loss of a perfect absorber with that gap, a film's efficiency would be 20.5%."]}, "run_times": {"this_property": ["HSE06 single point with band energies (16 atoms, 32 k-points, bands at 4 k-points): 56 s on 32 vCPUs (Intel Xeon).", "r²SCAN+rVV10 single point with independent-particle optics, 2 runs (16 atoms, 48 k-points): 50 s (1 k-point for the optics, 45 empty bands) and 11 min (100 empty bands) on 4 vCPUs (AMD EPYC).", "Together these used 78 vCPU-minutes."]}}